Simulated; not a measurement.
{"formula": "NiAuSn2", "space_group": "P-3m1", "property": "Mössbauer parameters", "of": {"nucleus": "197Au"}, "method": {"name": "r²SCAN", "program": "dft", "known_error": "Those of linear gold(I) were 11 to 38% too small, and those of square-planar gold(III) up to 1.9 mm/s off, most of all where the measured one is near zero."}, "notes": ["Spin–orbit coupling is left out, which can move the gradients at and beside Au and Sn. In our tests it moved some heavy elements' by next to nothing, and Bi's in Bi₂Se₃ by over half.", "The line was fitted to shifts from −1.47 to +2.45 mm/s, so one outside that range may be further off."], "structure": {"cell": {"a": 4.126, "c": 5.298}, "sites": [["Ni", "1a", 0, 0, 0], ["Au", "1b", 0, 0, 0.5], ["Sn", "2d", "1/3", "2/3", 0.21]], "relaxed_in": "r²SCAN", "starting_structure": "a calculated one from the Materials Project"}, "values": {"sites": {"Au": {"isomer_shift_mm_per_s": null, "quadrupole_splitting_mm_per_s": -2.52, "Vzz_1e21_V_per_m2": -23.8, "asymmetry": 0, "Vzz_axis": "along c (towards a neighbouring Ni)"}}}, "ground_state": {"method": "r²SCAN", "program": "dft", "energy_above_hull_meV_per_atom": 0, "magnetic_order": "none"}, "notes_on_the_results": {"notes": ["The parameters are for atoms at rest. Velocities are for the γ ray of 77.3 keV. The splitting has the sign of eQVzz, for the ground level's tabulated quadrupole moment Q of +547 mb (Stone, IAEA, INDC(NDS)-0833, 2021).", "At Au the isomer shift comes out as +3.03 mm/s.", "By Löwdin's projections in the DFT code, Au's d orbitals hold 9.59 electrons, and dxy + dx²−y² − (dxz + dyz)/2 − dz² is +0.02, with z along the axis of Vzz. These counts move charge from anions to cations, so they compare only between sites with like neighbours, and to about 0.03 electron. A positive imbalance makes Vzz more positive, but uneven p orbitals, which aren't counted, often outweigh it.", "The isomer shift is against a source in Pt, from the density at the nucleus by a straight line that is fitted to the measured shifts of 12 sites. It misses those by nearly a fifth of their range, so the shift isn't given as a value."]}, "run_times": {"this_property": ["r²SCAN single point with electric field gradients (4 atoms, 13,122 k-points): 69 s on 4 vCPUs (Intel Xeon).", "r²SCAN single point with electric field gradients on a coarser k-mesh as a check (4 atoms, 6,174 k-points): 83 s on 4 vCPUs (Intel Xeon).", "r²SCAN single point (4 atoms, 3,328 k-points): 29 s on 4 vCPUs (AMD EPYC).", "Together these used 12 vCPU-minutes."]}}